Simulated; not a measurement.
{"series": "Sr on Ga's site in different crystals", "what_changes": "the host, in order of its band gap", "about": "These values are gathered from the members' own records, and the series may have further members that aren't given here. A pair of members is compared in the methods that have both. The methods disagree on it if two put it in opposite orders, each by more than any stated margin, and it's otherwise too close to tell if one is within that margin. Signs are counted likewise. A percentage is null where the mean size is within the margin. Agreement between methods doesn't show that they're right.", "quantities": [{"quantity": "the donor level, at which it stops being positive, in eV below the conduction-band bottom", "methods_and_checks": ["Each member is one guest atom in a supercell at one k-point, corrected for the cell's size, and usually by a larger cell in r²SCAN, which in narrow gaps has four. With VASP its structures were searched for in PBEsol and relaxed in r²SCAN, with rVV10 where that is named. The hybrids HSE06 and DD-RSH-CAM, in our DFT code, start mainly from those and from each other's, and r²SCAN's levels are set against HSE06's band edges, so the three aren't independent. Spin–orbit coupling is left out. Where an element has several sites, members may be on different ones. A value that isn't settled is left out, and the members' own records have further doubts. On 104 measured levels r²SCAN was 14% of the gap off on average, which passed our mark. It missed on 3d metals on a site and in Ge. On 105 measured levels HSE06 was 13% of the gap off on average, which passed our mark. It missed on 3d metals on a site, on interstitials and in Ge. On 98 measured levels DD-RSH-CAM was 16% of the gap off on average, which passed our mark. It missed on 3d metals on a site, on interstitials, in Ge, on single acceptors, on interstitial hydrogen and on 3d metals. The tests of the method as it's run here weren't blind: the calculation, and our rules for which values count, were refined after results on those cases had been seen, though nothing was fitted to them. In earlier blind tests against measurement, all three passed our mark on hydrogen and missed it on single donors, and r²SCAN passed it on 3d metals and missed it on single acceptors. A level in the gap is never negative, so the tally of signs says nothing here."], "members": [{"member": "GaSb (F-43m)", "r²SCAN+rVV10": 0.75, "HSE06": 0.79, "DD-RSH-CAM": 0.87}, {"member": "GaAlSb2 (P-4m2)", "note": "None is counted, though there may be one, in each method."}, {"member": "GaAs (F-43m)", "note": "None is counted, though there may be one, in r²SCAN and HSE06.", "DD-RSH-CAM": 1.52}, {"member": "Ga7AlAs8 (F-43m)", "note": "None was found in r²SCAN. None is counted, though there may be one, in HSE06 and DD-RSH-CAM."}, {"member": "Ga3AlAs4 (P-43m)", "note": "None is counted, though there may be one, in each method."}, {"member": "GaAlAs2 (P-4m2)", "note": "A spread carrier makes it less sure in HSE06 and DD-RSH-CAM. None is counted, though there may be one, in r²SCAN.", "HSE06": 1.71, "DD-RSH-CAM": 1.84}, {"member": "ZnInGaO4 (R3m)", "note": "It isn't settled in r²SCAN.", "HSE06": 2.52, "DD-RSH-CAM": 3.12}, {"member": "GaP (F-43m)", "r²SCAN": 2.0, "HSE06": 1.91, "DD-RSH-CAM": 1.84}, {"member": "Ga3AlP4 (P-43m)", "note": "None was found in HSE06.", "r²SCAN": 2.25, "DD-RSH-CAM": 2.31}, {"member": "GaAl3P4 (P-43m)", "r²SCAN": 2.11, "HSE06": 2.19, "DD-RSH-CAM": 2.21}, {"member": "GaN (P6_3mc)", "note": "It isn't settled in r²SCAN.", "HSE06": 2.95, "DD-RSH-CAM": 2.91}, {"member": "Ga2O3 (C2/m)", "note": "It is (+1/−1) in HSE06 and DD-RSH-CAM. It isn't settled in r²SCAN. It was also given starting structures that our other runs suggested, which other members may have lacked.", "HSE06": 3.07, "DD-RSH-CAM": 3.58}, {"member": "Ga2O3 (R-3c)", "note": "It is (+1/−1) in HSE06 and DD-RSH-CAM. It isn't settled in r²SCAN.", "HSE06": 3.51, "DD-RSH-CAM": 3.88}, {"member": "GaAl7N8 (Cm)", "note": "None is counted, though there may be one, in r²SCAN.", "HSE06": 4.6, "DD-RSH-CAM": 4.71}], "agreement": {"margin": 0.05, "all methods": {"on_each_member's_sign": {"agree": 10, "disagree": 0}, "on_each_pair's_order": {"agree": 36, "disagree": 1, "too_close_to_tell": 1}}, "HSE06 against DD-RSH-CAM": {"on_each_member's_sign": {"agree": 9, "disagree": 0}, "on_each_pair's_order": {"agree": 34, "disagree": 1, "too_close_to_tell": 1}, "mean_difference": -0.19, "mean_absolute_difference_as_percent_of_the_mean_size": 7.7, "mean_absolute_difference_in_changes_between_members_as_percent_of_their_mean_size": 19.6}, "r²SCAN against DD-RSH-CAM": {"on_each_member's_sign": {"agree": 3, "disagree": 0}, "on_each_pair's_order": {"agree": 3, "disagree": 0}, "mean_difference": 0.0, "mean_absolute_difference_as_percent_of_the_mean_size": 5.0, "mean_absolute_difference_in_changes_between_members_as_percent_of_their_mean_size": 55.3}}}, {"quantity": "the acceptor level, at which it turns negative, in eV above the valence-band top", "methods_and_checks": ["Each member is one guest atom in a supercell at one k-point, corrected for the cell's size, and usually by a larger cell in r²SCAN, which in narrow gaps has four. With VASP its structures were searched for in PBEsol and relaxed in r²SCAN, with rVV10 where that is named. The hybrids HSE06 and DD-RSH-CAM, in our DFT code, start mainly from those and from each other's, and r²SCAN's levels are set against HSE06's band edges, so the three aren't independent. Spin–orbit coupling is left out. Where an element has several sites, members may be on different ones. A value that isn't settled is left out, and the members' own records have further doubts. On 104 measured levels r²SCAN was 14% of the gap off on average, which passed our mark. It missed on 3d metals on a site and in Ge. On 105 measured levels HSE06 was 13% of the gap off on average, which passed our mark. It missed on 3d metals on a site, on interstitials and in Ge. On 98 measured levels DD-RSH-CAM was 16% of the gap off on average, which passed our mark. It missed on 3d metals on a site, on interstitials, in Ge, on single acceptors, on interstitial hydrogen and on 3d metals. The tests of the method as it's run here weren't blind: the calculation, and our rules for which values count, were refined after results on those cases had been seen, though nothing was fitted to them. In earlier blind tests against measurement, all three passed our mark on hydrogen and missed it on single donors, and r²SCAN passed it on 3d metals and missed it on single acceptors. A level in the gap is never negative, so the tally of signs says nothing here."], "members": [{"member": "GaSb (F-43m)", "r²SCAN+rVV10": 0.21, "HSE06": 0.13, "DD-RSH-CAM": 0.14}, {"member": "GaAlSb2 (P-4m2)", "note": "A spread carrier makes it less sure in HSE06 and DD-RSH-CAM.", "r²SCAN+rVV10": 0.09, "HSE06": 0.19, "DD-RSH-CAM": 0.22}, {"member": "GaAs (F-43m)", "note": "It rests on a trapped carrier's orbital in r²SCAN.", "r²SCAN": 0.6, "HSE06": 0.51, "DD-RSH-CAM": 0.59}, {"member": "Ga7AlAs8 (F-43m)", "r²SCAN": 0.47, "HSE06": 0.4, "DD-RSH-CAM": 0.5}, {"member": "Ga3AlAs4 (P-43m)", "note": "It rests on a trapped carrier's orbital in r²SCAN.", "r²SCAN": 0.52, "HSE06": 0.45, "DD-RSH-CAM": 0.52}, {"member": "GaAlAs2 (P-4m2)", "note": "It rests on a trapped carrier's orbital in r²SCAN. A spread carrier makes it less sure in HSE06 and DD-RSH-CAM.", "r²SCAN": 0.53, "HSE06": 0.5, "DD-RSH-CAM": 0.6}, {"member": "ZnInGaO4 (R3m)", "note": "It rests on a trapped carrier's orbital in r²SCAN.", "r²SCAN": 1.03, "HSE06": 0.76, "DD-RSH-CAM": 2.07}, {"member": "GaP (F-43m)", "r²SCAN": 0.81, "HSE06": 0.7, "DD-RSH-CAM": 0.81}, {"member": "Ga3AlP4 (P-43m)", "r²SCAN": 0.68, "HSE06": 0.58, "DD-RSH-CAM": 0.7}, {"member": "GaAl3P4 (P-43m)", "r²SCAN": 0.75, "HSE06": 0.65, "DD-RSH-CAM": 0.79}, {"member": "GaN (P6_3mc)", "note": "It rests on a trapped carrier's orbital in r²SCAN.", "r²SCAN": 0.97, "HSE06": 0.69, "DD-RSH-CAM": 1.14}, {"member": "Ga2O3 (C2/m)", "note": "It is (+1/−1) in HSE06 and DD-RSH-CAM. It rests on a trapped carrier's orbital in r²SCAN. It was also given starting structures that our other runs suggested, which other members may have lacked.", "r²SCAN": 1.34, "HSE06": 1.14, "DD-RSH-CAM": 2.15}, {"member": "Ga2O3 (R-3c)", "note": "It is (+1/−1) in HSE06 and DD-RSH-CAM. It rests on a trapped carrier's orbital in r²SCAN.", "r²SCAN": 1.54, "HSE06": 1.12, "DD-RSH-CAM": 2.01}, {"member": "GaAl7N8 (Cm)", "note": "It rests on a trapped carrier's orbital in r²SCAN.", "r²SCAN": 1.73, "HSE06": 1.35, "DD-RSH-CAM": 2.02}], "agreement": {"margin": 0.05, "all methods": {"on_each_member's_sign": {"agree": 14, "disagree": 0}, "on_each_pair's_order": {"agree": 79, "disagree": 4, "too_close_to_tell": 8}}, "DD-RSH-CAM against HSE06": {"on_each_member's_sign": {"agree": 14, "disagree": 0}, "on_each_pair's_order": {"agree": 80, "disagree": 2, "too_close_to_tell": 9}, "mean_difference": 0.364, "mean_absolute_difference_as_percent_of_the_mean_size": 55.5, "mean_absolute_difference_in_changes_between_members_as_percent_of_their_mean_size": 112.3}, "r²SCAN against HSE06": {"on_each_member's_sign": {"agree": 12, "disagree": 0}, "on_each_pair's_order": {"agree": 59, "disagree": 0, "too_close_to_tell": 7}, "mean_difference": 0.177, "mean_absolute_difference_as_percent_of_the_mean_size": 24.0, "mean_absolute_difference_in_changes_between_members_as_percent_of_their_mean_size": 43.1}, "r²SCAN+rVV10 against HSE06": {"on_each_member's_sign": {"agree": 2, "disagree": 0}, "on_each_pair's_order": {"agree": 0, "disagree": 1}, "mean_difference": -0.01, "mean_absolute_difference_as_percent_of_the_mean_size": 56.2, "mean_absolute_difference_in_changes_between_members_as_percent_of_their_mean_size": 300.0}}}, {"quantity": "formation energy from the elements at 0 K, with the Fermi level in mid-gap, in eV", "methods_and_checks": ["The guest comes from its element at 0 K, and any atom that it replaces returns to its own, so no compound limits their chemical potentials. The Fermi level is in the middle of HSE06's gap, and each method has its own lowest charge there. The elements have r²SCAN's structures and magnetic orders in each method, but for weak moments and moves worth under 0.05 eV, and any change that r²SCAN found in a larger supercell is added in each. Unless it's noted otherwise, the r²SCAN and rev-vdW-DF2 values are VASP's, shifted by our DFT code's difference from it on single points in r²SCAN. The HSE06 value comes from the same code and supercells as its levels, with no dispersion forces. The rev-vdW-DF2 value comes from single points in VASP on r²SCAN's structures and spins, at each charge within 0.5 eV of the lowest in r²SCAN. HSE06's and rev-vdW-DF2's formation energies haven't been checked against measurements."], "members": [{"member": "GaSb (F-43m)", "r²SCAN+rVV10": 0.63, "HSE06": 0.97, "rev-vdW-DF2": 0.43}, {"member": "GaAlSb2 (P-4m2)", "r²SCAN+rVV10": 0.46, "HSE06": 0.68, "rev-vdW-DF2": 0.43}, {"member": "GaAs (F-43m)", "r²SCAN": 1.1, "HSE06": 1.36, "rev-vdW-DF2": 0.89}, {"member": "Ga7AlAs8 (F-43m)", "r²SCAN": 1.05, "HSE06": 1.29, "rev-vdW-DF2": 1.02}, {"member": "Ga3AlAs4 (P-43m)", "r²SCAN": 0.92, "HSE06": 1.15, "rev-vdW-DF2": 0.97}, {"member": "GaAlAs2 (P-4m2)", "r²SCAN": 0.74, "HSE06": 0.96, "rev-vdW-DF2": 0.81}, {"member": "ZnInGaO4 (R3m)", "r²SCAN": 1.25, "HSE06": 1.42, "rev-vdW-DF2": 1.21}, {"member": "GaP (F-43m)", "r²SCAN": 1.55, "HSE06": 1.74, "rev-vdW-DF2": 1.27}, {"member": "Ga3AlP4 (P-43m)", "r²SCAN": 1.46, "HSE06": 1.62, "rev-vdW-DF2": 1.44}, {"member": "GaAl3P4 (P-43m)", "r²SCAN": 1.32, "HSE06": 1.44, "rev-vdW-DF2": 1.31}, {"member": "GaN (P6_3mc)", "r²SCAN": 2.71, "HSE06": 2.91, "rev-vdW-DF2": 2.52}, {"member": "Ga2O3 (C2/m)", "note": "It was also given starting structures that our other runs suggested, which other members may have lacked.", "r²SCAN": 1.07, "HSE06": 1.21, "rev-vdW-DF2": 0.99}, {"member": "Ga2O3 (R-3c)", "r²SCAN": 1.32, "HSE06": 1.38, "rev-vdW-DF2": 1.27}, {"member": "GaAl7N8 (Cm)", "r²SCAN": 3.21, "HSE06": 3.27, "rev-vdW-DF2": 2.99}], "agreement": {"margin": 0.1, "all methods": {"on_each_member's_sign": {"agree": 14, "disagree": 0}, "on_each_pair's_order": {"agree": 71, "disagree": 1, "too_close_to_tell": 19}}, "rev-vdW-DF2 against HSE06": {"on_each_member's_sign": {"agree": 14, "disagree": 0}, "on_each_pair's_order": {"agree": 71, "disagree": 1, "too_close_to_tell": 19}, "mean_difference": -0.275, "mean_absolute_difference_as_percent_of_the_mean_size": 18.0, "mean_absolute_difference_in_changes_between_members_as_percent_of_their_mean_size": 21.5}, "r²SCAN against HSE06": {"on_each_member's_sign": {"agree": 12, "disagree": 0}, "on_each_pair's_order": {"agree": 54, "disagree": 0, "too_close_to_tell": 12}, "mean_difference": -0.171, "mean_absolute_difference_as_percent_of_the_mean_size": 10.4, "mean_absolute_difference_in_changes_between_members_as_percent_of_their_mean_size": 10.9}, "r²SCAN+rVV10 against HSE06": {"on_each_member's_sign": {"agree": 2, "disagree": 0}, "on_each_pair's_order": {"agree": 1, "disagree": 0}, "mean_difference": -0.28, "mean_absolute_difference_as_percent_of_the_mean_size": 33.9, "mean_absolute_difference_in_changes_between_members_as_percent_of_their_mean_size": 41.4}}}]}